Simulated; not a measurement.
{"formula": "YRhTeO6", "space_group": "P-31c", "property": "electronic permittivity and Born charges", "method": {"name": "HSE06 perturbation theory, with the ions held, on the structure from r²SCAN", "program": "dft", "known_error": "In our tests of HSE06 on 19 crystals without moments, the electronic permittivity was typically 2% from the measured one, and at worst 35% too low."}, "notes": ["The indices and the reflectance, at normal incidence, hold well below the gap and above the vibrations, and the polarisability is by Clausius and Mossotti's relation. A single permittivity is a mean over directions, and the single index and the reflectance follow from the mean electronic permittivity. The principal indices are listed lowest first, and the birefringence is their spread.", "Tensors have x along a and y in the plane of a and b, and a Born tensor is that of the atom at its site's listed position, with a row for each direction of the field.", "The structure's stability wasn't tested in HSE06.", "The values leave out spin–orbit coupling.", "The remaining notes are on the crystal's structure and ground state.", "In our tests on compounds of Rh, Ir, Pd, Pt or Au with oxygen or a halogen, the gap in r²SCAN was typically 30 to 50% narrower than HSE06's, which may itself be too wide."], "structure": {"cell": {"a": 5.188, "c": 9.68}, "sites": [["Y", "2b", 0, 0, 0], ["Rh", "2c", "1/3", "2/3", 0.25], ["Te", "2d", "2/3", "1/3", 0.25], ["O", "12i", 0.0137, 0.3637, 0.6392]], "relaxed_in": "r²SCAN", "starting_structure": "a guess, made by putting other elements into another crystal's structure, and relaxing or resizing it with learned potentials"}, "values": {"electronic_permittivity": 4.22, "refractive_index": 2.06, "principal_refractive_indices": [1.884, 2.136, 2.136], "birefringence": 0.252, "reflectance_below_the_gap": 0.119, "electronic_polarisability_Å3_per_formula_unit": 14.0, "electronic_permittivity_tensor": [[4.56, 0, 0], [0, 4.56, 0], [0, 0, 3.55]], "born_charges_e": [{"site": "Y", "mean": 4.38, "tensor": [[4.08, 0.01, 0], [-0.01, 4.08, 0], [0, 0, 5.0]]}, {"site": "Rh", "mean": 2.29, "tensor": [[2.74, 0, 0], [0, 2.74, 0], [0, 0, 1.4]]}, {"site": "Te", "mean": 5.08, "tensor": [[5.82, 0, 0], [0, 5.82, 0], [0, 0, 3.6]]}, {"site": "O", "mean": -1.96, "tensor": [[-2.34, -0.26, 0.44], [-0.03, -1.87, -0.59], [0.44, -0.7, -1.67]]}]}, "ground_state": {"method": "r²SCAN", "program": "dft", "energy_above_hull_meV_per_atom": 0, "magnetic_order": "none"}, "run_times": {"this_property": ["HSE06 single point (18 atoms, 32 k-points): 21 s on 16 vCPUs (Intel Xeon).", "HSE06 DFPT permittivity and Born charges with their ground state (18 atoms, 32 k-points, further k-points of its own for the field's response): 2.4 min on 16 vCPUs (Intel Xeon).", "Together these used 43 vCPU-minutes."]}}